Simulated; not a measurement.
{"step": "the O vacancy + H₂ → 2 H on its cations", "site": "a vacancy of O", "place": "2.6 Å into the amorphous InGaZnO₄ from interface 2, amorphous InGaZnO₄ over amorphous HfO₂", "stack": "amorphous HfO₂ on amorphous InGaZnO₄", "series": ["the reactions of one O vacancy (at O102, a vacancy of O) in a stack of amorphous HfO₂ on amorphous InGaZnO₄, by the reagent", "the step the O vacancy + H₂ → 2 H on its cations, at the O vacancy of amorphous InGaZnO₄ in a stack of amorphous HfO₂ on amorphous InGaZnO₄, by its depth at interface 2, amorphous InGaZnO₄ over amorphous HfO₂", "the O vacancy + H₂ → 2 H on its cations, at the vacancy that O102 leaves in a stack of amorphous HfO₂ on amorphous InGa₃Zn₂O₈, and in stacks made from the same glass, by the channel's share of In among In and Ga"], "model": "The clean cell has 260 atoms and is 11.0 × 11.0 Å in the plane. It repeats 14 Å of amorphous InGaZnO₄ and 12 Å of amorphous HfO₂, with no vacuum. The periodic stack has 14 Å of amorphous InGaZnO₄ and 12 Å of amorphous HfO₂, with two abrupt interfaces and no hydrogen. Both glasses were melted and quenched together, with walls to keep their cations from mixing, on the learned potential NEP89, and then annealed on the learned potential PET-MAD, while a restraint kept the layers from polarising along the normal. This one was chosen from 8 that r²SCAN relaxed, by their energies, gaps, built-in fields and odd coordinations. r²SCAN aged it by keeping whichever of 280 local disturbances lowered it, and relaxed its atoms and its period at a fixed area. It is one model of many possible local structures.", "method": "Plane-wave PAW DFT in our DFT code, with waves that fade out about a cutoff of 510 eV and end at 561, the one k-point (¼, ¼, ¼) and 0.01 eV of Gaussian smearing. A model of springs sketched routes for this step, with its possible partners and the sides from which they meet. PET-MAD and another learned potential followed those, and proposed 2 routes. The meta-GGA r²SCAN took a single point at each one's top, and relaxed the ends of the lowest 1, with all atoms free in a fixed lattice. It ran a climbing-image nudged elastic band of five inner images on 1 of them. The screened hybrid HSE06 then relaxed that route's ends and band again. The values in the double range-separated hybrid HISS are single points on HSE06's structures. The values in r²SCAN+rVV10 and the GGA RPBE are single points on r²SCAN's structures. The periodic images of each stage's fitted dipole are removed by this study's own model of layered dielectrics. Every functional's start, top and end were solved with a search for lower electronic states. This is one step at one site of one model, and another mechanism can be lower. The energies have no vibrations, tunnelling or temperature.", "known_errors": "Against 10 measured activation energies of H₂'s reaction with dangling bonds and of the H's loss, with zero-point terms, HSE06 was 0.35 eV off on average (16% of their size). That missed our marks, but beat predicting no change between like cases. The others' mean misses were: HISS 0.36 eV (17%), r²SCAN 0.39 eV (18%). At the Si and Ge of a channel, its barriers counted from H₂ in the gas were on average 0.33 eV too low (21%), and its energies to free an H atom 0.48 eV too high (18%). Some of the measured barriers count from H₂ dissolved in the oxide, which could move that first error by 0.1 eV (6%) either way. Those are all in Si, SiGe, SiC or SiO₂, and no other material's, passivant's or step's energy was checked. In 162 cases drawn at random, a wider search from another seed found a top over 0.1 eV lower in r²SCAN for 11, by up to 1.05 eV (65% of its barrier). In 124 cases, VASP's r²SCAN barrier on the same structures differed by 0.01 eV on average (0.9%). A site alone was relaxed once from the clean stack's structure, with no search for lower forms. ", "notes": ["The two paths differ in whether Ga10–O107 changes, so some of the functionals' spread may come from that."], "conventions": "The reaction energy is the end's less the start's. Each is this route's own local minimum, with the reactants or the products side by side, and their lowest form can lie well under it. Atoms keep their numbers in the clean stack, but for added ones and the site's own H, which follow those, and z runs across the layers. Each near atom is given in one periodic image, so a bond may cross the cell's edge. An IAO charge is an atom's charge in our DFT code's intrinsic atomic orbitals.", "bonds_in_HSE06": {"broken": ["Ga13–In36", "In39–H261", "H261–H262"], "formed": ["Ga13–H262", "In36–H261", "Zn52–H261"]}, "barrier_eV": {"HSE06": 0.58, "HISS": 0.62, "r²SCAN": 0.51, "r²SCAN+rVV10": 0.51, "RPBE": 0.58}, "reverse_barrier_eV": {"HSE06": 1.13, "HISS": 1.36, "r²SCAN+rVV10": 1.06, "RPBE": 0.73}, "reaction_energy_eV": {"HSE06": -0.55, "HISS": -0.74, "r²SCAN": -0.57, "r²SCAN+rVV10": -0.55, "RPBE": -0.15}, "eV over the neutral site alone and H₂ in the gas": {"start": {"HSE06": 0.74, "HISS": 0.65, "r²SCAN": 0.67, "r²SCAN+rVV10": 0.55, "RPBE": 1.22}, "end": {"HSE06": 0.19, "HISS": -0.09, "r²SCAN": 0.1, "r²SCAN+rVV10": 0.0}}, "agreement_of_the_functionals": {"spread_of_the_barrier": "0.11 eV, or 19% of HSE06's barrier", "all_give_the_reaction_energy_one_sign": true}, "paths": {"HSE06": {"distance_along_it_angstrom": [0.0, 0.86, 1.71, 2.52, 3.19, 3.97, 4.73], "uncorrected_energy_eV": [0.0, 0.15, 0.58, -0.22, -0.36, -0.46, -0.55], "lengths_angstrom": {"Ga13–In36": [2.79, 2.82, 2.93, 3.05, 3.12, 3.2, 3.27], "Ga13–H261": [2.44, 2.21, 1.88, 1.71, 1.79, 2.28, 2.75], "Ga13–H262": [2.72, 2.59, 2.43, 2.44, 2.15, 1.81, 1.73], "In36–H261": [3.39, 2.81, 2.33, 2.01, 2.21, 2.09, 2.01], "In39–H261": [2.14, 2.14, 2.43, 3.0, 3.33, 3.44, 3.71], "In39–H262": [2.14, 2.09, 1.81, 1.7, 1.73, 1.87, 1.99], "Zn52–H261": [2.75, 2.61, 2.47, 2.32, 1.98, 1.7, 1.69], "H261–H262": [0.76, 0.77, 0.99, 1.88, 2.08, 2.17, 2.32]}}, "r²SCAN": {"distance_along_it_angstrom": [0.0, 0.93, 1.73, 2.54, 3.21, 3.99, 4.78], "uncorrected_energy_eV": [0.0, 0.17, 0.51, -0.2, -0.34, -0.47, -0.57], "lengths_angstrom": {"Ga10–O107": [2.59, 2.49, 2.44, 2.41, 2.28, 2.24, 2.29], "Ga13–In36": [2.79, 2.83, 2.93, 3.05, 3.11, 3.21, 3.28], "Ga13–H261": [2.44, 2.17, 1.86, 1.71, 1.83, 2.35, 2.8], "Ga13–H262": [2.71, 2.57, 2.43, 2.43, 2.1, 1.79, 1.71], "In36–H261": [3.39, 2.79, 2.35, 2.02, 2.17, 2.05, 2.0], "In39–H261": [2.14, 2.16, 2.46, 3.04, 3.3, 3.44, 3.71], "In39–H262": [2.15, 2.06, 1.81, 1.7, 1.74, 1.88, 2.0], "Zn52–H261": [2.75, 2.59, 2.45, 2.29, 1.9, 1.67, 1.67], "H261–H262": [0.76, 0.77, 0.98, 1.86, 2.08, 2.17, 2.33]}}}, "hydrogen's_vibrations_in_r²SCAN": {"moving_atoms_with_all_others_held": ["H261", "H262"], "harmonic_modes_per_cm": {"start": [363, 520, 547, 922, 1057, 4000], "top": ["479i", 627, 926, 1095, 1342, 1516], "end": [576, 819, 886, 964, 1428, 1460], "H₂ in the gas": [4437]}, "zero_point_energy_to_add_eV": {"barrier": {"H": -0.118, "D": -0.083}, "top_over_H₂_in_the_gas": {"H": 0.07, "D": 0.05}, "reverse_barrier": {"H": -0.039, "D": -0.028}, "reaction_energy": {"H": -0.079, "D": -0.056}}}, "rates": {"about": "Estimates as (kT/h) exp(−barrier/kT), with any zero-point term above, and with no entropy or tunnelling. They are for atoms that already lie as at that end, so the supply of a reactant isn't in them. A barrier under 0.15 eV has none, nor has a path with no top between its ends, or an end that is held or that lies over a dip. The isotope ratio is from the harmonic partition functions of the modes above. An error of 0.1 eV is a factor of 18 at 125 °C, and of 6 at 400 °C.", "forward at 125 °C": {"log10_per_second": {"HSE06": 7.1, "HISS": 6.6, "r²SCAN": 8.0, "r²SCAN+rVV10": 8.0, "RPBE": 7.1}, "spread_in_decades": 1.4, "rate_over_that_with_D_for_every_moving_H": 3.7}, "forward at 400 °C": {"log10_per_second": {"HSE06": 9.7, "HISS": 9.4, "r²SCAN": 10.2, "r²SCAN+rVV10": 10.2, "RPBE": 9.7}, "spread_in_decades": 0.8, "rate_over_that_with_D_for_every_moving_H": 2.5}, "reverse at 125 °C": {"log10_per_second": {"HSE06": -0.9, "HISS": -3.8, "r²SCAN": -0.1, "r²SCAN+rVV10": 0.0, "RPBE": 4.2}, "spread_in_decades": 8.0, "rate_over_that_with_D_for_every_moving_H": 1.6}, "reverse at 400 °C": {"log10_per_second": {"HSE06": 5.0, "HISS": 3.3, "r²SCAN": 5.4, "r²SCAN+rVV10": 5.5, "RPBE": 8.0}, "spread_in_decades": 4.7, "rate_over_that_with_D_for_every_moving_H": 1.5}}, "electrons_in_HSE06": {"gap of amorphous InGaZnO₄, eV": 2.62, "start": {"iao_charges": {"H261": 0.0, "H262": 0.07, "Ga13": 0.69, "Zn52": 1.48, "In36": 0.83, "In39": 1.13}, "localised orbitals over the valence edge of amorphous InGaZnO₄": [{"spin": "both", "filling": 1.0, "largest_shares": {"In36": 0.19, "Ga13": 0.17, "O222": 0.14, "O220": 0.06}}]}, "top": {"iao_charges": {"H261": -0.01, "H262": -0.13, "Ga13": 0.79, "Zn52": 1.49, "In36": 0.96, "In39": 1.01}, "localised orbitals over the valence edge of amorphous InGaZnO₄": [{"eV": 2.09, "spin": "both", "filling": 1.0, "largest_shares": {"H262": 0.18, "H261": 0.16, "In36": 0.1, "O222": 0.09}}]}, "end": {"iao_charges": {"H261": -0.39, "H262": -0.22, "Ga13": 0.9, "Zn52": 1.46, "In36": 1.13, "In39": 1.09}, "localised orbitals over the valence edge of amorphous InGaZnO₄": [{"eV": 0.4, "spin": "both", "filling": 1.0, "largest_shares": {"H261": 0.18, "H262": 0.12, "O220": 0.08, "O98": 0.07}}]}}, "ends_in_HSE06": {"start": [{"atom": "H261", "bonds_angstrom": {"H262": 0.764, "In39": 2.143}, "bond_angles_degrees": [79.9]}, {"atom": "H262", "bonds_angstrom": {"H261": 0.764}}, {"atom": "Ga13", "bonds_angstrom": {"O231": 1.94, "O110": 1.951, "O107": 1.971, "O222": 2.2, "In36": 2.787}}, {"atom": "Zn52", "bonds_angstrom": {"O215": 1.955, "O70": 2.031, "O96": 2.149, "O124": 2.163}, "bond_angles_degrees": [81.8, 84.5, 88.8, 93.8, 118.0, 169.1]}, {"atom": "In36", "bonds_angstrom": {"O220": 2.09, "O69": 2.112, "O222": 2.316, "O181": 2.343, "Ga13": 2.787}}, {"atom": "In39", "bonds_angstrom": {"O61": 2.084, "O70": 2.115, "O125": 2.131, "H261": 2.143, "O225": 2.166, "O181": 2.283}}], "end": [{"atom": "H261", "bonds_angstrom": {"Zn52": 1.689, "In36": 2.006}, "bond_angles_degrees": [129.1]}, {"atom": "H262", "bonds_angstrom": {"Ga13": 1.727, "In39": 1.989}, "bond_angles_degrees": [155.2]}, {"atom": "Ga13", "bonds_angstrom": {"H262": 1.727, "O110": 1.888, "O107": 1.911, "O231": 1.963, "O222": 2.012}}, {"atom": "Zn52", "bonds_angstrom": {"H261": 1.689, "O215": 2.044, "O96": 2.078, "O70": 2.161, "O124": 2.162}}, {"atom": "In36", "bonds_angstrom": {"H261": 2.006, "O220": 2.046, "O69": 2.057, "O222": 2.17, "O181": 2.181}}, {"atom": "In39", "bonds_angstrom": {"H262": 1.989, "O125": 2.121, "O225": 2.139, "O70": 2.177, "O61": 2.208, "O181": 2.485}}]}, "near_atoms_in_HSE06_angstrom": {"start": {"H262": [-0.27, 0.09, -0.82], "H261": [-0.3, -0.03, -0.06], "In39": [1.04, -1.6, -0.63], "Ga13": [0.24, 2.17, 0.86], "O110": [-1.59, 1.99, 0.2], "O96": [-2.23, -0.91, 0.96], "O70": [0.39, -2.18, 1.3], "O204": [-0.74, 0.37, -2.62], "O225": [1.86, -0.14, -2.0], "Zn52": [-0.72, -0.96, 2.49], "O107": [1.5, 2.19, -0.65], "Zn53": [-2.07, 1.41, -1.61], "O125": [-0.77, -2.27, -1.53], "O181": [2.79, -0.59, 0.43], "Zn49": [-2.64, 0.89, 1.48], "Zn50": [-1.53, -2.67, 0.51], "In36": [2.05, 0.61, 2.3], "Ga7": [2.95, 0.95, -0.79], "O61": [2.16, -2.72, -1.99], "O222": [1.73, 2.91, 2.3], "O220": [1.39, -0.75, 3.74], "O215": [-2.06, -0.04, 3.57], "O206": [-1.19, 2.67, 3.06], "O231": [-0.09, 4.08, 0.8], "Zn44": [-1.88, 4.01, 0.06], "In37": [1.39, -2.95, 3.11], "O133": [3.99, 2.03, 0.45], "Ga10": [2.92, 3.47, 1.05], "O124": [-0.65, -2.69, 3.79], "Ga18": [-1.58, 1.51, 4.42], "O69": [4.02, 0.72, 3.07], "Zn43": [5.03, 0.49, 1.43]}, "top, those over 0.1 Å from the start": {"H262": [0.0, 0.0, 0.0], "H261": [0.37, 0.39, 0.83], "In39": [0.87, -1.43, -0.71], "O204": [-0.67, 0.32, -2.58], "O225": [1.93, -0.03, -2.02], "Zn53": [-1.96, 1.4, -1.63], "O125": [-0.88, -2.3, -1.54], "O181": [2.83, -0.5, 0.48], "In36": [2.16, 0.6, 2.32], "O61": [2.07, -2.61, -1.98], "O222": [1.7, 2.82, 2.23]}, "end, those over 0.1 Å from the start": {"H262": [0.33, 0.43, 0.31], "H261": [0.26, 0.39, 2.63], "In39": [0.79, -1.24, -0.66], "Ga13": [0.23, 2.15, 0.52], "O110": [-1.62, 2.07, 0.14], "O96": [-2.17, -0.86, 0.88], "O70": [0.41, -2.26, 1.23], "O204": [-0.62, 0.32, -2.45], "O225": [1.94, 0.0, -1.97], "O107": [1.66, 2.31, -0.74], "O125": [-0.88, -2.25, -1.49], "O181": [2.82, -0.46, 0.56], "In36": [2.25, 0.45, 2.46], "Ga7": [3.06, 0.97, -0.78], "O61": [2.02, -2.54, -1.96], "O222": [1.59, 2.46, 1.96], "O220": [1.92, -0.99, 3.86], "O215": [-2.24, -0.06, 3.58], "Ga10": [2.84, 3.39, 0.89], "O69": [4.19, 0.79, 3.07], "Zn43": [5.13, 0.5, 1.41]}}, "run_times": ["r²SCAN relaxation in our DFT code (260 atoms): 120 s on 16 vCPUs (AMD EPYC).", "r²SCAN single point with a search for lower states in our DFT code, 5 runs (259 to 261 atoms): 162 to 442 s each on 32 vCPUs (AMD EPYC, Intel Xeon).", "sketches of the reaction's routes from a model of springs: 6 s on 2 vCPUs (AMD EPYC).", "searches for saddles and their ends with a learned potential, and not DFT (261 atoms): 32 s on one shared H100.", "r²SCAN single point in our DFT code, 2 runs (261 atoms): 71 to 156 s each on 16 vCPUs (AMD EPYC, Intel Xeon).", "r²SCAN relaxation of a reaction's end in our DFT code, 3 runs (259 to 261 atoms): 216 to 363 s each on 16 vCPUs (Intel Xeon).", "search of the reaction's routes with the learned potential PET-MAD (261 atoms): 1,369 s on 16 vCPUs (AMD EPYC).", "r²SCAN elastic band in our DFT code (261 atoms): 1,068 s on 32 vCPUs (Intel Xeon).", "HSE06 relaxation in our DFT code (260 atoms): 395 s on 32 vCPUs (AMD EPYC).", "HSE06 single point with a search for lower states in our DFT code (260 atoms): 70 s on one H100.", "HSE06 relaxation of a reaction's end in our DFT code, 3 runs (259 to 261 atoms): 22 to 42 s each on one H200.", "HSE06 elastic band in our DFT code (261 atoms): 178 s on one H200.", "HSE06 single point with a search for lower states in our DFT code, 4 runs (259 to 261 atoms): 58 to 61 s each on one H200.", "HISS single point with a search for lower states in our DFT code, 5 runs (259 to 261 atoms): 79 to 122 s each on one H200.", "RPBE single point with a search for lower states in our DFT code, 5 runs (259 to 261 atoms): 93 to 275 s each on 32 vCPUs (AMD EPYC, Intel Xeon).", "r²SCAN+rVV10 single point with a search for lower states in our DFT code, 5 runs (259 to 261 atoms): 98 to 385 s each on 32 vCPUs (AMD EPYC, Intel Xeon).", "r²SCAN displacements of hydrogen in our DFT code, 3 runs (261 atoms): 435 to 633 s each on 16 vCPUs (AMD EPYC, Intel Xeon)."]}